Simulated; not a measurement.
{"formula": "ScZrFe2", "space_group": "Fm-3m", "property": "magnetocrystalline anisotropy and orbital moments", "method": {"name": "r²SCAN with spin–orbit coupling, in the projected form, by second variation, summed by tetrahedra", "program": "dft", "known_error": "On 20 ferromagnetic metals in our tests, given their measured structures and orders, it had the measured easy direction for 16 and the anisotropy constant within a factor of two for 10, but another order can reverse its sign. r²SCAN has no unique form for spins that can tilt. On 60 random magnets with small cells, in the DFT code but with smearing, older PAW data and coarser k-meshes, the spin–orbit part in its multicollinear form, which we trust less, differed from the projected form's by a median of 21%, and had the other sign for 6. In the projected form, second variation came within 10% of self-consistent runs for 56 of the 58 of those that had both."}, "notes": ["The anisotropy is for 0 K, and includes the dipolar energy. We haven't tested the orbital moments against measurements.", "The remaining notes are on the crystal's structure and ground state.", "r²SCAN puts the magnetic metals Cr, Fe and Co too low in energy beside many of their compounds, so one that has been made can seem unstable, most of all where that element is among its competing phases.", "r²SCAN can give a metal moments that are too large, or that the real one lacks, and can choose the wrong order."], "values": {"anisotropy_constant_MJ_per_m3": 0.4, "anisotropy_energy_meV_per_magnetic_atom": 0.082, "easy_axis": "c", "direction_is_clear_of_the_k_point_error": true, "orbital_moments_μB": {"spins along c": {"Fe": 0.058}, "spins along a": {"Fe": 0.053}}}, "structure": {"cell": {"a": 6.401}, "sites": [["Sc", "4a", 0, 0, 0], ["Zr", "4b", 0.5, 0.5, 0.5], ["Fe", "8c", 0.25, 0.25, 0.25]], "relaxed_in": "r²SCAN", "starting_structure": "a calculated one from the Alexandria database"}, "ground_state": {"method": "r²SCAN", "program": "dft", "energy_above_hull_meV_per_atom": 205, "magnetic_order": "antiferromagnetic"}, "notes_on_the_results": {"notes": ["In the calculated order, spins are opposed in 1/3 of the Fe–Fe pairs at 3.20 Å and in 2/3 at 4.53 Å. The real crystal's pattern can be another.", "Spin–orbit coupling is added to the collinear state by second variation. In r²SCAN the spin moments within atomic spheres are Fe ±2.14 μB.", "The easy axis is c. Spins at right angles to it, along a, cost 0.082 meV per magnetic atom more, so K = 0.399 MJ/m³, to within about 0.040 from the k-points and how they are summed. The order has less symmetry than the crystal, and this is for the domain whose spins are reversed by the shortest step along [011] and kept by that along [110].", "In meV per magnetic atom, the energy along a less that along c is made of +0.107 from spin–orbit coupling in second variation with smearing, +0.006 from removing the smearing and −0.032 from the dipolar fields between the atoms (without a sample's shape). Half the change in each element's spin–orbit energy is Sc +0.003, Zr +0.111, Fe +0.000. That splits what two elements cause together equally between them, and would add up to the first part if second order were exact.", "Orbital moments are means over a site's atoms, projected on orthogonalised (Löwdin) atomic orbitals, in second variation, and positive where parallel to the atom's spin.", "The dipolar part is summed over the spin density of the run without spin–orbit coupling. It leaves out each atom's field on itself, taking an atom to be all the points that lie nearest to it. With touching spheres as the atoms, it would be −0.028 meV per magnetic atom, in place of −0.032.", "In its projected form, r²SCAN sees the spin density only along the direction that is being tested, so a tilt of the spins away from that direction has no exchange field.", "The finest k-mesh has 2,048 points. The directions' energies are summed on it by tetrahedra, which have no smearing but converge more slowly with the k-mesh. The density, the spin and orbital moments and the elements' shares have a Gaussian smearing of 0.1 eV. The PAW data and the cutoff, of 561 eV, are the defaults of the DFT code."]}, "run_times": {"this_property": ["r²SCAN single point (8 atoms, 256 k-points, spin-polarised): 51 s on 4 vCPUs (Intel Xeon).", "NumPy and SciPy, dipolar sum over the spin density: 9 s on 4 vCPUs (Intel Xeon).", "r²SCAN single point with force-theorem magnetic anisotropy, continued from the converged state (8 atoms, 256 k-points, 2,048-point k-mesh for the non-self-consistent bands, spin-polarised): 6.6 min on 4 vCPUs (Intel Xeon).", "Together these used 30 vCPU-minutes."]}}